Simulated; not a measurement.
{"formula": "C7H13NO2S2", "space_group": "P2_1", "property": "orbital make-up of the electronic states", "method": {"name": "r²SCAN+rVV10, with Löwdin's projections of the states", "program": "our DFT code", "known_error": "In our tests on 61 crystals, our DFT code and VASP agreed within 0.05 eV on a centre and 1 point on a share nine times in ten, but another choice of orbitals often changes a share by 10 to 60% of itself, and typically moves a centre by 0.1 eV, or by 0.3 for an early metal's d and 0.7 for a metal's p."}, "notes": ["Our DFT code projects the states on free atoms' orbitals, made orthogonal by Löwdin's method, and our own script averages over energy, so counts and shares are approximate.", "A shell's centre is the mean energy of the middle 80% of its filled states, over all its element's atoms, and its marks are the means around their 10% and 90% points. Its count includes its share of the bonds, so a formally empty shell has one too.", "What a shell has below the lowest energy that is counted, as in the 2s bands of N, O and F, is left out, so its count can be short.", "Energies are from the valence-band top, and states are counted down to −12 eV. A shell may have gaps between its marks, so its centre is a mean and needn't be a level. Weight in a distant band can pull a mark far out, and the centre too.", "The shares of the highest filled and the lowest empty state are means over any states that are degenerate with them. Those within 0.3 eV can differ, since a flatter band nearby can outweigh that state.", "The rest of the states lies in shells that aren't named, such as most elements' outer s, or in no orbital, as between the atoms.", "The remaining notes are on the crystal's structure and ground state.", "In a crystal of molecules, the gap in r²SCAN+rVV10 was typically 35 to 45% narrower than by G₀W₀ in our tests."], "structure": {"cell": {"a": 6.39, "b": 8.511, "c": 8.345, "beta": 104.68}, "sites": [["C", "2a", 0.0216, 0, 0.368], ["C", "2a", 0.1975, 0.5863, 0.0781], ["C", "2a", 0.1827, 0.1074, 0.317], ["C", "2a", 0.2317, 0.958, 0.7036], ["C", "2a", 0.3927, 0.4832, 0.1562], ["C", "2a", 0.4319, 0.3834, 0.0146], ["C", "2a", 0.4396, 0.1783, 0.6329], ["H", "2a", 0.0633, 0.876, 0.3605], ["H", "2a", 0.0611, 0.5095, 0.0242], ["H", "2a", 0.1406, 0.518, 0.7133], ["H", "2a", 0.1493, 0.6618, 0.1677], ["H", "2a", 0.134, 0.2303, 0.3206], ["H", "2a", 0.1898, 0.9099, 0.8124], ["H", "2a", 0.1925, 0.0803, 0.1914], ["H", "2a", 0.2305, 0.6606, 0.9808], ["H", "2a", 0.2865, 0.8619, 0.6364], ["H", "2a", 0.3037, 0.2597, 0.6016], ["H", "2a", 0.3515, 0.4046, 0.2479], ["H", "2a", 0.3453, 0.1877, 0.8969], ["H", "2a", 0.4161, 0.7482, 0.3192], ["O", "2a", 0.3044, 0.2597, 0.9855], ["O", "2a", 0.4403, 0.9192, 0.0657], ["N", "2a", 0.4094, 0.0725, 0.7636], ["S", "2a", -0.0155, 0.0349, 0.5737], ["S", "2a", 0.4602, 0.0886, 0.4386]], "relaxed_in": "r²SCAN+rVV10", "starting_structure": "a measured one from the Crystallography Open Database"}, "values": {"filled_shells": {"C 2p": {"electrons_per_atom": 2.8, "centre_eV": -5.53, "lower_mark_eV": -8.7, "upper_mark_eV": -3.0}, "H 1s": {"electrons_per_atom": 0.7, "centre_eV": -5.67, "lower_mark_eV": -9.9, "upper_mark_eV": -2.5}, "O 2p": {"electrons_per_atom": 4.7, "centre_eV": -4.25, "lower_mark_eV": -8.5, "upper_mark_eV": -1.3}, "N 2p": {"electrons_per_atom": 3.3, "centre_eV": -4.74, "lower_mark_eV": -9.2, "upper_mark_eV": -0.8}, "S 3p": {"electrons_per_atom": 4.0, "centre_eV": -2.19, "lower_mark_eV": -6.3, "upper_mark_eV": -0.2}}, "shares_within_0.3_eV_of_the_valence_band_top_percent": {"S 3p": 80, "N 2p": 7, "C 2p": 5, "H 1s": 4, "O 2p": 2, "the rest": 2}, "shares_within_0.3_eV_of_the_conduction_band_bottom_percent": {"C 2p": 48, "O 2p": 29, "H 1s": 6, "S 3p": 3, "N 2p": 1, "the rest": 13}, "shares_of_the_highest_filled_state_percent": {"S 3p": 76, "N 2p": 9, "C 2p": 5, "H 1s": 5, "O 2p": 3, "the rest": 2}, "shares_of_the_lowest_empty_state_percent": {"C 2p": 45, "O 2p": 25, "H 1s": 7, "S 3p": 6, "N 2p": 1, "the rest": 15}}, "ground_state": {"method": "r²SCAN+rVV10", "program": "our DFT code", "energy_above_hull_meV_per_atom": 150, "magnetic_order": "none"}, "notes_on_the_results": {"notes": ["The remaining notes are on the crystal's structure and ground state.", "Its volume ends 5% smaller than in the measured structure from which it began. The calculation leaves out thermal and zero-point expansion."]}, "run_times": {"this_property": ["Our DFT code, r²SCAN+rVV10 single point with density of states (50 atoms, 36 k-points, 441-point k-mesh for the density of states): 1.9 min on 16 vCPUs (AMD EPYC)."]}}